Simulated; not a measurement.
{"material": "amorphous Al₀.₈Hf₀.₂O₁.₆ on 4H-SiC", "family": "amorphous insulators on GaN and silicon carbide", "design": {"channel": "4H-SiC", "host": "Al", "guest": "Hf", "share": 0.2, "nitrogen": 0}, "what": "one cell of amorphous Al₀.₈Hf₀.₂O₁.₆", "formula": "Al36Hf9O72", "method": "Quenched from the melt with the learned potential PET-MAD, which also gave the vibrations, and relaxed with its cell in r²SCAN (our DFT code). The gap with vibrations is from one snapshot, so its difference from the gap at rest is noisy. A gap is at Γ. It passes over one filled level for every 20 anions, and up to as many empty ones that are spread over fewer than ten atoms. Our DFT code is version 0.2.0, and VASP is version 6.6.1, in our patched build r10. PET-MAD gives forces in two ways, as the gradient of its energy and by a quicker direct prediction, which needn't agree with it. This cell was quenched with the gradient, and the glasses in the method's own check against measurements with the direct forces. The optical permittivity is from r²SCAN in VASP.", "check_against_measurements": {"summary": "Barriers for holes were compared with 18 photoemission values from three groups, mostly of simple oxides on GaN. A change of insulator within one group's values was 0.63 eV off, against 1.03 eV for predicting no change, but among the metal oxides alone it was hardly better than predicting no change. Barriers for electrons failed the same check (1.6 eV off, no better than no change), and oxynitrides, the interface's own dipole and the other properties are unchecked.", "properties": {"barrier for holes": {"bar": "missed, with an error in a change of 0.63 eV, where 0.5 was allowed and predicting no change gives 1.03", "least_change_taken_as_resolved": "0.65 eV"}}, "failed": {"barrier for electrons": "an error in a change of 1.63 eV, against a bar of 0.50 and 1.60 for predicting no change"}}, "known_limit": "Against 12 measured cases on GaN and SiC, ten of this method's conduction edges were within about 0.8 eV, as often high as low. MgO's was about 3 eV too low, and that of an oxide of Al and Ti 1.5 eV too high. So a change in the barrier for electrons between insulators was no better than predicting none.", "caveats": ["By our own rule, a cell is partly crystallised if its cations' strongest Bragg peak is over half a perfect crystal's. Glassy ones have 0.15 to 0.4 of it, and some lie between.", "The hybrid's gaps of these glasses can miss those of real films by about 2 eV either way. Silica's is 9.9 eV against a measured 8.9 (Afanas'ev and Stesmans, 2000), and MgO's barriers on GaN are 2.3 eV for holes and 0.1 for electrons, against a measured 1.2 and 2.8 (Supardan and colleagues, 2019)."], "quench_ps": 13.8, "partly_crystallised": false, "density_g_cm3": 4.587, "optical_permittivity_zz": 3.053, "gap_ev": {"r2scan": 4.734, "hse06": 5.803, "dielectric_dependent_pbe0": 7.321, "dielectric_dependent_pbe0_with_vibrations": 7.048}, "cations": {"Al": {"anions_around": 4.583, "median_bond_angstrom": 1.822}, "Hf": {"anions_around": 6.556, "median_bond_angstrom": 2.094}}, "largest_force_left_ev_angstrom": 0.025, "structure_from_learned_potential": {"lattice_angstrom": [[11.145, 0.0, 0.0], [0.0, 11.145, 0.0], [0.0, 0.0, 11.145]], "sites_fractional": [["O", 0.4598, 0.8752, 0.2127], ["O", 0.2553, 0.3127, 0.5734], ["O", 0.7921, 0.3144, 0.5493], ["O", 0.6967, 0.264, 0.1114], ["Al", 0.2619, 0.1557, 0.6423], ["O", 0.6795, 0.6316, 0.8983], ["O", 0.8128, 0.151, 0.3238], ["Al", 0.2662, 0.6805, 0.4577], ["Al", 0.5126, 0.2208, 0.7746], ["Al", 0.5275, 0.5699, 0.4131], ["O", 0.8823, 0.7294, 0.0008], ["Al", 0.1557, 0.9672, 0.4323], ["Al", 0.3, 0.3409, 0.1495], ["O", 0.1913, 0.2117, 0.7768], ["Al", 0.7572, 0.7655, 0.3422], ["O", 0.4616, 0.3181, 0.16], ["Al", 0.9555, 0.1167, 0.3868], ["Al", 0.8072, 0.717, 0.8577], ["Al", 0.0749, 0.1744, 0.1306], ["Al", 0.5828, 0.6154, 0.7731], ["O", 0.2318, 0.4653, 0.217], ["O", 0.6609, 0.2383, 0.7015], ["O", 0.594, 0.1576, 0.8993], ["O", 0.6204, 0.7526, 0.6982], ["Al", 0.5228, 0.863, 0.7492], ["Al", 0.117, 0.3621, 0.7832], ["O", 0.583, 0.2585, 0.4158], ["O", 0.2366, 0.7969, 0.7558], ["O", 0.5157, 0.4771, 0.2862], ["O", 0.5541, 0.4373, 0.9615], ["O", 0.2595, 0.815, 0.0907], ["Al", 0.5076, 0.4846, 0.1187], ["O", 0.956, 0.3488, 0.7139], ["Hf", 0.9489, 0.9062, 0.0094], ["Hf", 0.4056, 0.9189, 0.0286], ["O", 0.0435, 0.9192, 0.8687], ["Al", 0.1068, 0.5282, 0.2892], ["Al", 0.4773, 0.7293, 0.2548], ["O", 0.3999, 0.2547, 0.904], ["O", 0.4461, 0.8403, 0.878], ["O", 0.1714, 0.6589, 0.3395], ["O", 0.1873, 0.6348, 0.94], ["O", 0.0009, 0.9735, 0.4226], ["O", 0.2754, 0.4292, 0.7807], ["O", 0.0748, 0.0208, 0.0927], ["Al", 0.8172, 0.2686, 0.2079], ["Hf", 0.1644, 0.2712, 0.4199], ["O", 0.5878, 0.9735, 0.0245], ["O", 0.2786, 0.0231, 0.9283], ["O", 0.8367, 0.4406, 0.9388], ["O", 0.3152, 0.2821, 0.3184], ["O", 0.6184, 0.6892, 0.3137], ["Hf", 0.5466, 0.18, 0.0739], ["Al", 0.1888, 0.9373, 0.8279], ["Hf", 0.2416, 0.6162, 0.7772], ["O", 0.848, 0.1974, 0.858], ["Hf", 0.2473, 0.6131, 0.0974], ["O", 0.4396, 0.8948, 0.6168], ["O", 0.088, 0.5268, 0.7384], ["O", 0.8083, 0.0145, 0.0351], ["O", 0.6593, 0.5251, 0.6657], ["Al", 0.9202, 0.3112, 0.9504], ["Al", 0.9089, 0.3806, 0.4562], ["O", 0.8009, 0.8751, 0.8227], ["Al", 0.8353, 0.2342, 0.6896], ["O", 0.4458, 0.0503, 0.412], ["O", 0.2071, 0.1055, 0.4944], ["O", 0.8359, 0.0669, 0.6729], ["O", 0.682, 0.5312, 0.448], ["O", 0.4778, 0.369, 0.7129], ["O", 0.429, 0.1389, 0.6573], ["O", 0.7766, 0.7673, 0.5041], ["O", 0.3955, 0.0775, 0.1314], ["O", 0.4312, 0.5848, 0.8061], ["Al", 0.9425, 0.5096, 0.6939], ["Al", 0.7338, 0.5274, 0.2824], ["Al", 0.9398, 0.681, 0.1447], ["Al", 0.3924, 0.0066, 0.2758], ["O", 0.0588, 0.4236, 0.3926], ["O", 0.0717, 0.3323, 0.9279], ["Al", 0.4999, 0.033, 0.5562], ["Al", 0.4117, 0.4252, 0.8797], ["O", 0.6182, 0.9871, 0.7297], ["Al", 0.6911, 0.9714, 0.1452], ["O", 0.4586, 0.4422, 0.4958], ["Al", 0.1521, 0.9011, 0.1701], ["O", 0.2852, 0.5862, 0.5872], ["O", 0.2333, 0.9607, 0.2917], ["O", 0.0723, 0.1742, 0.2868], ["Al", 0.4637, 0.3361, 0.3413], ["Hf", 0.6225, 0.3669, 0.5779], ["O", 0.6568, 0.0176, 0.5019], ["Al", 0.6573, 0.1205, 0.3745], ["O", 0.0178, 0.8187, 0.1601], ["O", 0.4135, 0.6825, 0.3972], ["Hf", 0.7379, 0.0563, 0.8661], ["O", 0.0543, 0.5778, 0.1486], ["O", 0.2224, 0.0055, 0.6896], ["O", 0.8566, 0.6433, 0.7248], ["O", 0.8977, 0.522, 0.5411], ["Al", 0.2558, 0.1862, 0.9227], ["O", 0.8271, 0.3956, 0.3065], ["O", 0.7632, 0.8832, 0.2458], ["O", 0.9881, 0.2353, 0.4863], ["Al", 0.3499, 0.432, 0.6232], ["O", 0.8445, 0.6487, 0.2701], ["Al", 0.2867, 0.8774, 0.6314], ["Al", 0.7687, 0.6147, 0.575], ["O", 0.937, 0.2493, 0.1032], ["O", 0.6109, 0.0811, 0.2285], ["O", 0.3404, 0.4581, 0.0288], ["Hf", 0.7555, 0.9176, 0.6284], ["O", 0.2143, 0.2286, 0.0758], ["O", 0.4331, 0.6367, 0.135], ["O", 0.6739, 0.5206, 0.1345], ["O", 0.2214, 0.8326, 0.4994], ["Al", 0.7014, 0.4943, 0.9809]]}, "structure_after_r2scan": {"lattice_angstrom": [[11.586, -0.195, -0.02], [-0.195, 11.082, 0.318], [-0.02, 0.318, 10.529]], "sites_fractional": [["O", 0.4176, 0.8854, 0.2598], ["O", 0.2468, 0.3135, 0.5914], ["O", 0.7978, 0.3146, 0.5695], ["O", 0.7108, 0.3094, 0.0909], ["Al", 0.2592, 0.1517, 0.6527], ["O", 0.6837, 0.6187, 0.8999], ["O", 0.8114, 0.1613, 0.3252], ["Al", 0.2829, 0.6828, 0.4424], ["Al", 0.4976, 0.2053, 0.7813], ["Al", 0.5401, 0.571, 0.4035], ["O", 0.8687, 0.7543, 0.0071], ["Al", 0.1497, 0.9746, 0.4133], ["Al", 0.309, 0.3441, 0.1642], ["O", 0.2125, 0.1956, 0.8096], ["Al", 0.7655, 0.7756, 0.3386], ["O", 0.4535, 0.2787, 0.1911], ["Al", 0.9527, 0.1232, 0.3815], ["Al", 0.7992, 0.7257, 0.8621], ["Al", 0.072, 0.2135, 0.1037], ["Al", 0.5853, 0.6109, 0.7717], ["O", 0.199, 0.4476, 0.1904], ["O", 0.6396, 0.2179, 0.7138], ["O", 0.5738, 0.1115, 0.9122], ["O", 0.6031, 0.7512, 0.6837], ["Al", 0.5062, 0.855, 0.7329], ["Al", 0.1375, 0.3438, 0.8012], ["O", 0.5986, 0.2631, 0.4179], ["O", 0.2147, 0.787, 0.7568], ["O", 0.5132, 0.4773, 0.2739], ["O", 0.5642, 0.4195, 0.9696], ["O", 0.258, 0.8061, 0.1062], ["Al", 0.5248, 0.5219, 0.11], ["O", 0.9878, 0.3306, 0.729], ["Hf", 0.9326, 0.9379, 0.0125], ["Hf", 0.4088, 0.8924, 0.045], ["O", 0.0218, 0.9191, 0.8631], ["Al", 0.0968, 0.5216, 0.2782], ["Al", 0.5047, 0.7656, 0.2511], ["O", 0.4126, 0.2492, 0.9231], ["O", 0.4358, 0.8496, 0.8723], ["O", 0.1991, 0.6379, 0.3139], ["O", 0.2109, 0.6228, 0.9605], ["O", 0.0017, 0.9806, 0.4127], ["O", 0.281, 0.4239, 0.7975], ["O", 0.0561, 0.053, 0.0782], ["Al", 0.8228, 0.2812, 0.2015], ["Hf", 0.1622, 0.2809, 0.4214], ["O", 0.576, 0.8631, 0.1079], ["O", 0.2433, 0.9887, 0.963], ["O", 0.8456, 0.4353, 0.89], ["O", 0.3138, 0.3209, 0.3433], ["O", 0.6275, 0.7056, 0.3217], ["Hf", 0.5554, 0.2177, 0.0646], ["Al", 0.1667, 0.9214, 0.8337], ["Hf", 0.2372, 0.6068, 0.7838], ["O", 0.8564, 0.1797, 0.8321], ["Hf", 0.275, 0.6181, 0.1249], ["O", 0.4173, 0.8918, 0.6002], ["O", 0.0869, 0.5213, 0.7676], ["O", 0.7717, 0.0118, 0.0076], ["O", 0.6646, 0.522, 0.6704], ["Al", 0.9229, 0.2985, 0.9188], ["Al", 0.9132, 0.3876, 0.4694], ["O", 0.7713, 0.8778, 0.8003], ["Al", 0.8914, 0.2119, 0.6581], ["O", 0.4329, 0.0922, 0.4016], ["O", 0.199, 0.1106, 0.4906], ["O", 0.8215, 0.0612, 0.6366], ["O", 0.6911, 0.5236, 0.4409], ["O", 0.4762, 0.3634, 0.7229], ["O", 0.4159, 0.132, 0.6605], ["O", 0.7839, 0.7624, 0.5075], ["O", 0.4051, 0.0696, 0.0959], ["O", 0.4399, 0.5791, 0.8108], ["Al", 0.9376, 0.5021, 0.739], ["Al", 0.7568, 0.5316, 0.2824], ["Al", 0.9443, 0.7003, 0.1449], ["Al", 0.3749, 0.0319, 0.2674], ["O", 0.0587, 0.4305, 0.412], ["O", 0.0729, 0.3114, 0.9521], ["Al", 0.49, 0.0359, 0.548], ["Al", 0.4209, 0.4222, 0.8846], ["O", 0.5952, 0.9851, 0.698], ["Al", 0.6858, 0.9655, 0.1418], ["O", 0.4715, 0.4371, 0.4991], ["Al", 0.1589, 0.9299, 0.1269], ["O", 0.2905, 0.5824, 0.5853], ["O", 0.22, 0.9976, 0.2639], ["O", 0.0583, 0.2084, 0.2797], ["Al", 0.4693, 0.3324, 0.3525], ["Hf", 0.6319, 0.3602, 0.5878], ["O", 0.6343, 0.0036, 0.4713], ["Al", 0.6599, 0.1282, 0.3619], ["O", 0.0282, 0.8368, 0.1458], ["O", 0.4272, 0.6765, 0.3906], ["Hf", 0.7199, 0.0646, 0.8238], ["O", 0.0181, 0.5726, 0.1512], ["O", 0.215, 0.9987, 0.694], ["O", 0.8607, 0.6485, 0.7373], ["O", 0.9023, 0.516, 0.5671], ["Al", 0.2848, 0.1515, 0.9627], ["O", 0.8436, 0.402, 0.3071], ["O", 0.7845, 0.9076, 0.2492], ["O", 0.979, 0.2262, 0.5075], ["Al", 0.3556, 0.4307, 0.6245], ["O", 0.8495, 0.6645, 0.2771], ["Al", 0.2701, 0.8744, 0.6254], ["Al", 0.7829, 0.6091, 0.5855], ["O", 0.9188, 0.246, 0.0866], ["O", 0.6232, 0.0966, 0.2018], ["O", 0.3763, 0.4646, 0.0544], ["Hf", 0.7352, 0.9075, 0.6062], ["O", 0.2305, 0.2248, 0.0942], ["O", 0.4508, 0.6685, 0.1257], ["O", 0.6881, 0.5351, 0.1323], ["O", 0.2167, 0.832, 0.4792], ["Al", 0.7174, 0.4666, 0.9833]]}, "run_times": ["r²SCAN and HSE06 on the channel's crystal in our DFT code (8 atoms): 8 s on 16 vCPUs (Intel Xeon).", "melt and quench of the insulator on the channel with PET-MAD, 10 runs (284 atoms): 934 to 4,664 s each on 16 vCPUs (AMD EPYC, Intel Xeon).", "r²SCAN relaxation of the stack in our DFT code, 10 runs (380 atoms): 167 to 525 s each on 16 vCPUs (AMD EPYC).", "melt, quench and vibrations of the glass with PET-MAD, on its energy's gradient, 6 runs (117 atoms): 4,605 to 6,360 s each on 4 vCPUs (AMD EPYC).", "r²SCAN relaxation of the glass in our DFT code, 6 runs (117 atoms): 74 to 332 s each on 16 vCPUs (AMD EPYC).", "levels of the glass in our DFT code, once with HSE06 and twice with dielectric-dependent PBE0, 6 runs (117 atoms): 200 to 386 s each on 16 vCPUs (AMD EPYC)."]}